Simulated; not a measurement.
{"formula": "SrNiAl3", "space_group": "Pnma", "property": "optical response and colour of a metal", "method": {"name": "r²SCAN", "program": "dft", "known_error": "In our tests on 21 metals, its reflectance near 633 nm missed the measured one by 4 percentage points in the median, but by 19 to 28 in copper, TiN and AuAl₂, and in an earlier test by 38 in VN."}, "notes": ["The spectrum is that of independent particles, without local fields or spin–orbit coupling. The free electrons' damping isn't calculated, but taken as 0.1 eV. The transitions between bands are smeared by 0.1 eV, and their lifetimes, which would smooth peaks and dips, are left out.", "A reflectance is a flat surface's at normal incidence, and the colour is that of its mirror reflection in daylight. They and ε are means over polarisations. The film is free-standing and has that mean ε, and the sunlight is AM1.5G. The sphere is far smaller than the wavelength, and a value for a range is a mean over photon energy. The dip is the lowest clear local minimum from 390 to 750 nm, and its place is only rough.", "The lowest plasmon is taken as the first energy at which ε₁ rises through zero with an ε₂ under 2, or under 5 if that zero is sharp. The strongest peak of energy loss can lie far higher. Over 8 eV ε₁ often grazes zero, so the plasmon can be many eV wide, and another zero could have counted. Its energy hasn't been tested against measurement."], "structure": {"cell": {"a": 8.281, "b": 4.129, "c": 11.13}, "sites": [["Sr", "4c", 0.1774, 0.25, 0.0058], ["Ni", "4c", 0.1092, 0.25, 0.3574], ["Al", "4c", 0.0504, 0.25, 0.5813], ["Al", "4c", 0.3568, 0.25, 0.731], ["Al", "4c", 0.3798, 0.25, 0.2679]], "relaxed_in": "r²SCAN", "starting_structure": "a calculated one from the Alexandria database"}, "values": {"unscreened_plasma_energy_of_free_electrons_eV": 3.43, "least_unscreened_plasma_energy_over_polarisations_eV": 2.81, "polarisation_of_plasmon_and_onset": "along b", "lowest_plasmon_eV": 13.64, "interband_onset_eV": null, "reflectance_percent": {"450 nm": 55, "550 nm": 51, "633 nm": 53, "650 nm": 52}, "permittivity_at_633_nm": {"ε1": 1.1, "ε2": 21}, "dip_in_reflectance": {"wavelength_nm": 510, "reflectance_percent": 49}, "interband_ε2": {"0.5 eV": 58, "0.75 eV": 50, "1 eV": 35, "1.25 eV": 23, "1.5 eV": 20, "2 eV": 20, "3 eV": 16, "5 eV": 6.7}, "colour_CIELAB": {"L*": 77, "a*": 4, "b*": -2, "C*": 4}, "sunlight_absorbed_by_an_opaque_piece_percent": 42, "daylight_through_a_10_nm_film_percent": 25, "width_of_hyperbolic_range_eV": 0.0, "absorption_of_a_small_sphere_in_water_um2_per_um3": {"400 to 700 nm": 14, "700 to 1350 nm": 6.5}, "mean_interband_ε2_from_800_to_2500_nm": 36}, "ground_state": {"method": "r²SCAN", "program": "dft", "energy_above_hull_meV_per_atom": 64, "magnetic_order": "none"}, "notes_on_the_results": {"notes": ["The free electrons' plasma energy is 3.43 eV (2.9 along a, 4.4 along b and 2.8 along c). The plasmon is given for light polarised along b, where the crystal conducts best. That polarisation's ε₁ first rises through zero at 1.60 eV, but with an ε₂ of 13 that is too damped to count as a plasmon. The lowest zero that is sharp, or has little loss, is the plasmon at 13.64 eV.", "For light polarised along b, the ε₂ of the transitions between bands is already over 1 at 0.3 eV, the lowest energy that is looked at, so no onset is given. A clear window, in which it stays under 1 just above the plasmon, is looked for only where the plasmon lies under 5 eV.", "At 633 nm, by axis, ε is −4.9 + 26i along a, 5.1 + 15i along b and 3.0 + 21i along c. Depending on the polarisation, it reflects 62% along a, 45% along b and 52% along c, a contrast of 17 points.", "The absorption of a small sphere of it in water has no strong, clear peak between 0.5 and 5 eV, but rises to 80 μm² per μm³ by 5 eV. The sphere's plasmon needs ε₁ near −3.5 and a small ε₂.", "From 1.83 eV to 2.85 eV, ε₁ is negative for one polarisation and positive for another, and that is the widest of several such stretches. But to count as hyperbolic it has to be larger in size than ε₂ in both, and no such range is 0.05 eV wide. Within that stretch it comes nearest at 2.05 eV, where ε is −6.9 + 22i along a, 5.1 + 17i along b and 0.56 + 20i along c."]}, "run_times": {"this_property": ["r²SCAN single point with independent-particle optics (20 atoms, 168 k-points, 84-point k-mesh for the optics, 226 bands, k·p interpolation between the k-points): 52 s on 16 vCPUs (AMD EPYC)."]}}